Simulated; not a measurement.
{"formula": "Ag3NbSe2S2", "space_group": "Cmm2", "property": "point defect", "of": {"defect": "N on S's site"}, "method": {"name": "HSE06 supercell at one k-point, with the atoms held where r²SCAN+rVV10 left them after a search in PBEsol, and corrected for its size", "program": "VASP 6.6.1, with our DFT code for the band gap and the permittivities, and pydefect 0.10.1 for the correction"}, "notes": ["Charges from +1 to −1 were calculated, in a supercell of 48 atoms whose images lie 10.7 Å apart. There, at one mean-value k-point, away from Γ, VASP relaxed nine defect structures with PBEsol, and then, with r²SCAN+rVV10, the best at each charge that the defect held. A relaxation stops, often at its first step in the second functional, once it is predicted to gain under 4 meV more in the first or 8 meV in the second, and that gain is counted. One that runs out of steps may have up to 50 meV left. The size correction (after Kumagai and Oba) uses a static permittivity of 5.5 to 5.7 by axis.", "Only the nearest neighbours are listed, so longer bonds may be left out.", "The remaining notes are on the crystal's structure and ground state.", "r²SCAN+rVV10 puts Cu's and Ag's filled d levels too high, so such a compound's gap is typically 0.6 to 1.1 eV too narrow, and can close."], "caution": "Some of these results are doubtful; see the notes after them.", "values": {"host_band_gap_eV": 2.28, "stable_charges": [0, -1], "transition_levels": [{"charges": "0/-1", "above_valence_band_eV": 0.55, "below_conduction_band_eV": 1.73}]}, "structure": {"cell": {"a": 8.347, "b": 8.773, "c": 6.051}, "sites": [["Ag", "2a", 0, 0, 0], ["Ag", "4c", 0.25, 0.25, 0.4981], ["Nb", "2a", 0, 0, 0.4995], ["Se", "4d", 0.2452, 0, 0.7348], ["S", "4e", 0, 0.2163, 0.2748]], "relaxed_in": "r²SCAN+rVV10", "starting_structure": "a calculated one from the Open Quantum Materials Database"}, "ground_state": {"method": "r²SCAN+rVV10", "program": "our DFT code", "energy_above_hull_meV_per_atom": 60, "magnetic_order": "none"}, "notes_on_the_results": {"notes": ["VASP then ran HSE06 on three of the defect's structures and on the perfect cell, with the atoms held. Those are the states that were stable in r²SCAN or might become so, and the hybrid hasn't tested any other charge. The valence-band top is the perfect cell's highest level, moved by r²SCAN's step from its k-point to the true top, and the gap of 2.3 eV is HSE06's by our DFT code.", "As the Fermi level rises through the gap, the defect's charge goes from 0 to −1. (0/−1) lies 0.55 eV above the valence-band top and 1.73 eV below the conduction-band bottom. No positive state was found to be stable in the gap (though the crossing (+1/0) lies only 0.11 eV inside the valence band).", "Counting from the valence-band top, the study from r²SCAN+rVV10's energies, in the same gap, has (0/−1) at 0.70 eV. Not all of that study's levels are settled.", "At a charge of −1, it has 1 Nb at 1.85 Å and 3 Ag at 2.26 to 2.29 Å, where S had 1 Nb at 2.33 Å and 3 Ag at 2.51 Å, and lies 0.5 Å off the site. At a charge of 0, with one unpaired electron and 47% of the atoms' spin on one Se, one N, one S and one Ag, it has 1 Nb at 1.87 Å and 3 Ag at 2.22 to 2.26 Å, where S had 1 Nb at 2.33 Å and 3 Ag at 2.51 Å, and lies 0.5 Å off the site.", "At a charge of −1, HSE06 leaves a force of 1.0 eV/Å, net of any in the perfect cell, on an atom, so that state might gain up to some tenths of an eV by relaxing."], "on_the_method": {"known_error": "Only two deep acceptors' levels were checked, which were 0.06 and 0.13 eV deeper than measured."}}, "run_times": {"this_property": ["Our DFT code, r²SCAN single point, 2 runs (8 atoms): 8 s (48 k-points) and 15 s (180 k-points) on 4 vCPUs (AMD EPYC).", "Our DFT code, r²SCAN single point with band energies, 3 runs (8 atoms, 48 k-points): from 15 s (bands at 7 k-points) to 20 s (bands at 70 k-points) on 4 vCPUs (AMD EPYC), summing to 52 s.", "Our DFT code, HSE06 single point with band energies (8 atoms, 54 k-points, bands at 4 k-points): 70 s on 16 vCPUs (AMD EPYC).", "Our DFT code, r²SCAN single point with band energies (8 atoms, 108 k-points, bands at 4 k-points): 11 s on 4 vCPUs (AMD EPYC).", "Our DFT code, r²SCAN DFPT Γ-point phonons, permittivity and Born charges with their ground state (8 atoms, 105 k-points, further k-points of its own for the field's response): 35 s on 16 vCPUs (AMD EPYC).", "pydefect, finite-size charge corrections, 15 runs: 2 to 3 s each on 4 vCPUs, summing to 31 s.", "Its runs, timed or not, include those on the perfect crystal, and the semilocal search for the defect's structures."]}}